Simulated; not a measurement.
{"formula": "ZrPd7", "space_group": "Fm-3m", "property": "electric field gradients and quadrupole couplings", "method": {"name": "r²SCAN", "program": "our DFT code", "known_error": "In our tests on 74 crystals, 83 quadrupole couplings of various elements lay typically 10% from the measured ones, and within 25% four times in five, though small ones can be far off."}, "notes": ["The gradients are for atoms at rest. Vzz is the tensor's principal value of largest size. A coupling is the size of eQVzz/h, for the isotope's tabulated quadrupole moment Q (Stone, IAEA, INDC(NDS)-0833, 2021). A site's number counts its element's sites in the structure's order."], "caution": "Some of these results are doubtful; see the notes after them.", "values": {"sites": {"Zr": {"Vzz_1e21_V_per_m2": 0.0}, "Pd1": {"Vzz_1e21_V_per_m2": 0.0}, "Pd2": {"Vzz_1e21_V_per_m2": 12.4, "asymmetry": 0.19, "Vzz_axis": "along ⟨110⟩ (towards a neighbouring Zr)", "isotope": "105Pd", "quadrupole_coupling_size_MHz": 198, "highest_NQR_line_MHz": 58.9}}}, "structure": {"cell": {"a": 7.911}, "sites": [["Zr", "4a", 0, 0, 0], ["Pd", "4b", 0.5, 0.5, 0.5], ["Pd", "24d", 0, 0.25, 0.25]], "relaxed_in": "r²SCAN", "starting_structure": "a calculated one from the Alexandria database"}, "ground_state": {"method": "r²SCAN", "program": "our DFT code", "energy_above_hull_meV_per_atom": 56, "magnetic_order": "none"}, "notes_on_the_results": {"notes": ["By Löwdin's projections, Pd2's d orbitals hold 9.33 electrons, and dxy + dx²−y² − (dxz + dyz)/2 − dz² is +0.10, with z along the axis of Vzz. These counts move charge from anions to cations, so they compare only between sites with like neighbours, and to about 0.03 electron. A positive imbalance makes Vzz more positive, but uneven p orbitals, which aren't counted, often outweigh it.", "The gradient at Pd2 is what is left of large parts that cancel. In our repeats of gradients over 0.3 × 10²¹ V/m² that passed our other checks, our DFT code's and VASP's sizes differed by over a quarter at 3 of 36 sites of Pd and 12 of 55 of Pt.", "The remaining notes are on the crystal's structure and ground state.", "Another structure of this formula, one from Alexandria in space group I4/mmm, lies 44 meV per atom below the crystal."]}, "run_times": {"this_property": ["Our DFT code, r²SCAN single point with electric field gradients, 2 runs (8 atoms): 18 s (12×12×12 k-mesh) and 27 s (15×15×15 k-mesh) on 4 vCPUs (Intel Xeon).", "Our DFT code, r²SCAN single point (8 atoms, 9×9×9 k-mesh): 13 s on 4 vCPUs (Intel Xeon).", "Together these used 3.9 vCPU-minutes."]}}